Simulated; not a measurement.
{"series": "Wet etching by HF, with 3 further water molecules: Si–Si bonds of a centre with H in cages cut from silicon", "what_changes": "the site", "about": "These values are gathered from the members' own records, and the series may have further members that aren't given here. A pair of members is compared in the methods that have both. The methods disagree on it if two put it in opposite orders, each by more than any stated margin, and it's otherwise too close to tell if one is within that margin. Signs are counted likewise. A percentage is null where the mean size is within the margin. Agreement between methods doesn't show that they're right.", "quantities": [{"quantity": "the free-energy barrier at 25 °C, in kJ/mol, as the largest rise from the separate reactants, their complex or an intermediate", "methods_and_checks": ["Each cluster is a free molecule, whose name gives the bond that breaks after a dash, or as atoms 1 and 2 of its SMILES, and one step's rate isn't a film's etch rate. The functionals' values are def2-TZVPD single points by PySCF 2.15.1, in SMD water unless another continuum is named, on B3LYP-D4's structures, which a learned potential proposed, and with B3LYP-D4's vibrations. Any CCSD(T) is Psi4 1.11's DLPNO, with MP2's correction to the basis limit and ωB97M-V's solvation. The separate reactants are the cluster alone, and the etchant with its waters, each at 1 mol/L but for water, which is pure. Every method's barrier is along the path whose top is the lowest found by ωB97M-V, though it may start from a minimum beside that path, and every method's highest free energy is on that same path, which needn't be the lowest by the other methods. These calculations missed their check against measurements. ωB97M-V's barriers are 13 kJ/mol (17%) off on average for molecules in water, and order 49 of 53 clearly different pairs rightly, but its differences are about as far off as the measured ones are large. Against films' etch rates it's 27 kJ/mol (30%) off for Si, Ge and their compounds, and 44 (54%) too low for metals' oxides. It orders only 24 of 35 clear pairs of films rightly, and wrongly makes nitride faster than silica in dilute HF, and Ge slower than Si in H₂O₂."], "members": [{"member": "SiH–Si at a corner of a ten-atom cage cut from silicon and capped with H, as on a (111) face", "note": "Associative. Its record lists a doubt.", "ωB97M-V": 124.5, "PBE0-D3(BJ)": 133.2, "r²SCAN-D4": 129.3, "LC-ωPBE-D3(BJ)": 144.5, "ωB97M-V in C-PCM": 138.3}, {"member": "SiH₂–Si on an edge of a ten-atom cage cut from silicon and capped with H, as on a (100) face", "note": "Associative. Its record lists a doubt.", "ωB97M-V": 94.0, "PBE0-D3(BJ)": 97.1, "r²SCAN-D4": 97.6, "LC-ωPBE-D3(BJ)": 108.0, "ωB97M-V in C-PCM": 116.4}, {"member": "SiH–Si across the dimer of a nine-atom cage cut from Si(100) and capped with H", "note": "Direct. Its record lists a doubt.", "ωB97M-V": 94.6, "PBE0-D3(BJ)": 102.2, "r²SCAN-D4": 95.7, "LC-ωPBE-D3(BJ)": 115.8, "ωB97M-V in C-PCM": 109.8}, {"member": "SiH–Si under the dimer of a nine-atom cage cut from Si(100) and capped with H", "note": "Direct. Its record lists a doubt.", "ωB97M-V": 114.5, "PBE0-D3(BJ)": 121.9, "r²SCAN-D4": 115.2, "LC-ωPBE-D3(BJ)": 134.9, "ωB97M-V in C-PCM": 130.3}], "agreement": {"margin": 4.0, "all methods": {"on_each_member's_sign": {"agree": 4, "disagree": 0}, "on_each_pair's_order": {"agree": 5, "disagree": 1}}, "PBE0-D3(BJ) against ωB97M-V": {"on_each_member's_sign": {"agree": 4, "disagree": 0}, "on_each_pair's_order": {"agree": 5, "disagree": 0, "too_close_to_tell": 1}, "mean_difference": 6.7, "mean_absolute_difference_as_percent_of_the_mean_size": 6.3, "mean_absolute_difference_in_changes_between_members_as_percent_of_their_mean_size": 15.3}, "r²SCAN-D4 against ωB97M-V": {"on_each_member's_sign": {"agree": 4, "disagree": 0}, "on_each_pair's_order": {"agree": 5, "disagree": 0, "too_close_to_tell": 1}, "mean_difference": 2.55, "mean_absolute_difference_as_percent_of_the_mean_size": 2.4, "mean_absolute_difference_in_changes_between_members_as_percent_of_their_mean_size": 13.3}, "LC-ωPBE-D3(BJ) against ωB97M-V": {"on_each_member's_sign": {"agree": 4, "disagree": 0}, "on_each_pair's_order": {"agree": 5, "disagree": 0, "too_close_to_tell": 1}, "mean_difference": 18.9, "mean_absolute_difference_as_percent_of_the_mean_size": 17.7, "mean_absolute_difference_in_changes_between_members_as_percent_of_their_mean_size": 19.7}, "ωB97M-V in C-PCM against ωB97M-V": {"on_each_member's_sign": {"agree": 4, "disagree": 0}, "on_each_pair's_order": {"agree": 5, "disagree": 0, "too_close_to_tell": 1}, "mean_difference": 16.8, "mean_absolute_difference_as_percent_of_the_mean_size": 15.7, "mean_absolute_difference_in_changes_between_members_as_percent_of_their_mean_size": 23.7}}}, {"quantity": "the path's highest free energy above the separate reactants at 25 °C, in kJ/mol", "methods_and_checks": ["Each cluster is a free molecule, whose name gives the bond that breaks after a dash, or as atoms 1 and 2 of its SMILES, and one step's rate isn't a film's etch rate. The functionals' values are def2-TZVPD single points by PySCF 2.15.1, in SMD water unless another continuum is named, on B3LYP-D4's structures, which a learned potential proposed, and with B3LYP-D4's vibrations. Any CCSD(T) is Psi4 1.11's DLPNO, with MP2's correction to the basis limit and ωB97M-V's solvation. The separate reactants are the cluster alone, and the etchant with its waters, each at 1 mol/L but for water, which is pure. Every method's barrier is along the path whose top is the lowest found by ωB97M-V, though it may start from a minimum beside that path, and every method's highest free energy is on that same path, which needn't be the lowest by the other methods. These calculations missed their check against measurements. ωB97M-V's barriers are 13 kJ/mol (17%) off on average for molecules in water, and order 49 of 53 clearly different pairs rightly, but its differences are about as far off as the measured ones are large. Against films' etch rates it's 27 kJ/mol (30%) off for Si, Ge and their compounds, and 44 (54%) too low for metals' oxides. It orders only 24 of 35 clear pairs of films rightly, and wrongly makes nitride faster than silica in dilute HF, and Ge slower than Si in H₂O₂."], "members": [{"member": "SiH–Si at a corner of a ten-atom cage cut from silicon and capped with H, as on a (111) face", "ωB97M-V": 124.5, "PBE0-D3(BJ)": 133.2, "r²SCAN-D4": 129.3, "LC-ωPBE-D3(BJ)": 144.5, "ωB97M-V in C-PCM": 138.3}, {"member": "SiH₂–Si on an edge of a ten-atom cage cut from silicon and capped with H, as on a (100) face", "ωB97M-V": 94.0, "PBE0-D3(BJ)": 97.1, "r²SCAN-D4": 97.6, "LC-ωPBE-D3(BJ)": 108.0, "ωB97M-V in C-PCM": 116.4}, {"member": "SiH–Si across the dimer of a nine-atom cage cut from Si(100) and capped with H", "ωB97M-V": 94.6, "PBE0-D3(BJ)": 102.2, "r²SCAN-D4": 95.7, "LC-ωPBE-D3(BJ)": 115.8, "ωB97M-V in C-PCM": 109.8}, {"member": "SiH–Si under the dimer of a nine-atom cage cut from Si(100) and capped with H", "ωB97M-V": 114.5, "PBE0-D3(BJ)": 121.9, "r²SCAN-D4": 115.2, "LC-ωPBE-D3(BJ)": 134.9, "ωB97M-V in C-PCM": 130.3}], "agreement": {"margin": 4.0, "all methods": {"on_each_member's_sign": {"agree": 4, "disagree": 0}, "on_each_pair's_order": {"agree": 5, "disagree": 1}}, "PBE0-D3(BJ) against ωB97M-V": {"on_each_member's_sign": {"agree": 4, "disagree": 0}, "on_each_pair's_order": {"agree": 5, "disagree": 0, "too_close_to_tell": 1}, "mean_difference": 6.7, "mean_absolute_difference_as_percent_of_the_mean_size": 6.3, "mean_absolute_difference_in_changes_between_members_as_percent_of_their_mean_size": 15.3}, "r²SCAN-D4 against ωB97M-V": {"on_each_member's_sign": {"agree": 4, "disagree": 0}, "on_each_pair's_order": {"agree": 5, "disagree": 0, "too_close_to_tell": 1}, "mean_difference": 2.55, "mean_absolute_difference_as_percent_of_the_mean_size": 2.4, "mean_absolute_difference_in_changes_between_members_as_percent_of_their_mean_size": 13.3}, "LC-ωPBE-D3(BJ) against ωB97M-V": {"on_each_member's_sign": {"agree": 4, "disagree": 0}, "on_each_pair's_order": {"agree": 5, "disagree": 0, "too_close_to_tell": 1}, "mean_difference": 18.9, "mean_absolute_difference_as_percent_of_the_mean_size": 17.7, "mean_absolute_difference_in_changes_between_members_as_percent_of_their_mean_size": 19.7}, "ωB97M-V in C-PCM against ωB97M-V": {"on_each_member's_sign": {"agree": 4, "disagree": 0}, "on_each_pair's_order": {"agree": 5, "disagree": 0, "too_close_to_tell": 1}, "mean_difference": 16.8, "mean_absolute_difference_as_percent_of_the_mean_size": 15.7, "mean_absolute_difference_in_changes_between_members_as_percent_of_their_mean_size": 23.7}}}, {"quantity": "the free energy of the whole reaction with the neutral reagent, between separate molecules with no explicit water at 25 °C, in kJ/mol", "methods_and_checks": ["Each cluster is a free molecule, whose name gives the bond that breaks after a dash, or as atoms 1 and 2 of its SMILES, and one step's rate isn't a film's etch rate. The functionals' values are def2-TZVPD single points by PySCF 2.15.1, in SMD water unless another continuum is named, on B3LYP-D4's structures, which a learned potential proposed, and with B3LYP-D4's vibrations. Any CCSD(T) is Psi4 1.11's DLPNO, with MP2's correction to the basis limit and ωB97M-V's solvation. The separate reactants are the cluster alone, and the etchant with its waters, each at 1 mol/L but for water, which is pure.", "Against eight measured equilibria, ωB97M-V's net reactions are 28 kJ/mol (109%) too favourable for the four in which HF replaces a borate's OH, and 6 (47%) off on average for the rest.", "Against the NBS tables (Wagman et al., J. Phys. Chem. Ref. Data 11, Suppl. 2, 1982), ωB97M-V in SMD hydrates a lone HF 14 kJ/mol (43%) too weakly, and a water 4 kJ/mol (16%) too strongly, which by itself makes the side with HF too high."], "members": [{"member": "SiH–Si at a corner of a ten-atom cage cut from silicon and capped with H, as on a (111) face", "ωB97M-V": -56.3, "PBE0-D3(BJ)": -34.9, "r²SCAN-D4": -51.8, "LC-ωPBE-D3(BJ)": -38.6, "CCSD(T)": -46.2, "ωB97M-V in C-PCM": -55.8}, {"member": "SiH₂–Si on an edge of a ten-atom cage cut from silicon and capped with H, as on a (100) face", "ωB97M-V": -63.1, "PBE0-D3(BJ)": -41.7, "r²SCAN-D4": -58.3, "LC-ωPBE-D3(BJ)": -45.7, "CCSD(T)": -54.3, "ωB97M-V in C-PCM": -62.8}, {"member": "SiH–Si across the dimer of a nine-atom cage cut from Si(100) and capped with H", "ωB97M-V": -72.1, "PBE0-D3(BJ)": -53.1, "r²SCAN-D4": -69.7, "LC-ωPBE-D3(BJ)": -59.8, "CCSD(T)": -62.5, "ωB97M-V in C-PCM": -71.8}, {"member": "SiH–Si under the dimer of a nine-atom cage cut from Si(100) and capped with H", "ωB97M-V": -68.8, "PBE0-D3(BJ)": -48.1, "r²SCAN-D4": -63.9, "LC-ωPBE-D3(BJ)": -55.7, "CCSD(T)": -58.0, "ωB97M-V in C-PCM": -68.0}], "agreement": {"margin": 4.0, "all methods": {"on_each_member's_sign": {"agree": 4, "disagree": 0}, "on_each_pair's_order": {"agree": 4, "disagree": 0, "too_close_to_tell": 2}}, "PBE0-D3(BJ) against ωB97M-V": {"on_each_member's_sign": {"agree": 4, "disagree": 0}, "on_each_pair's_order": {"agree": 5, "disagree": 0, "too_close_to_tell": 1}, "mean_difference": 20.6, "mean_absolute_difference_as_percent_of_the_mean_size": 31.7, "mean_absolute_difference_in_changes_between_members_as_percent_of_their_mean_size": 14.9}, "r²SCAN-D4 against ωB97M-V": {"on_each_member's_sign": {"agree": 4, "disagree": 0}, "on_each_pair's_order": {"agree": 5, "disagree": 0, "too_close_to_tell": 1}, "mean_difference": 4.15, "mean_absolute_difference_as_percent_of_the_mean_size": 6.4, "mean_absolute_difference_in_changes_between_members_as_percent_of_their_mean_size": 14.7}, "LC-ωPBE-D3(BJ) against ωB97M-V": {"on_each_member's_sign": {"agree": 4, "disagree": 0}, "on_each_pair's_order": {"agree": 5, "disagree": 0, "too_close_to_tell": 1}, "mean_difference": 15.1, "mean_absolute_difference_as_percent_of_the_mean_size": 23.2, "mean_absolute_difference_in_changes_between_members_as_percent_of_their_mean_size": 38.6}, "CCSD(T) against ωB97M-V": {"on_each_member's_sign": {"agree": 4, "disagree": 0}, "on_each_pair's_order": {"agree": 4, "disagree": 0, "too_close_to_tell": 2}, "mean_difference": 9.82, "mean_absolute_difference_as_percent_of_the_mean_size": 15.1, "mean_absolute_difference_in_changes_between_members_as_percent_of_their_mean_size": 12.2}, "ωB97M-V in C-PCM against ωB97M-V": {"on_each_member's_sign": {"agree": 4, "disagree": 0}, "on_each_pair's_order": {"agree": 5, "disagree": 0, "too_close_to_tell": 1}, "mean_difference": 0.475, "mean_absolute_difference_as_percent_of_the_mean_size": 0.7, "mean_absolute_difference_in_changes_between_members_as_percent_of_their_mean_size": 3.2}}}]}